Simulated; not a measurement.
{"formula": "Ag4MgMo2Te8O24", "space_group": "P1", "property": "effective masses", "method": {"name": "r²SCAN+U without spin–orbit coupling or phonons, as the bare bands' conductivity masses, averaged over each edge's carriers at 300 K", "program": "The DFT code and BoltzTraP2 26.3.1"}, "notes": ["A carrier's mass is the harmonic mean over directions.", "The distance to the next band is the least at one k-point, among the states within 0.1 eV of the edge.", "A density-of-states mass is that of one band with both spins which would hold as many carriers.", "Spin–orbit coupling on its heavy atoms can change the masses markedly.", "The moments are held in their order, which a real crystal may have lost at 300 K. Another order, even of nearly the same energy, can halve or double a heavy mass.", "Values are capped at 50 mₑ. A heavier mass is only rough, and the interpolation's noise can make it far too light.", "These masses can depend strongly on the U, and with the same U two codes differed by a quarter in one of our tests. Real carriers in such a crystal may hop as small polarons, which are left out.", "Coordinates of k are in the reciprocal axes of the conventional cell.", "The remaining notes are on the crystal's structure and ground state.", "The gap in r²SCAN+U may be too narrow, but a U on Mo or W can also open a gap in a crystal that is really a metal.", "r²SCAN+U can choose the wrong magnetic order, or give one to a crystal that really has none.", "A U can give moments to a compound with one d electron that really has none, as it does the metal SrVO₃, and VO₂, whose ions really pair."], "caution": "Some of these results are doubtful; see the notes after them.", "structure": {"cell": {"a": 5.593, "b": 9.311, "c": 11.802, "alpha": 102.3, "beta": 91.32, "gamma": 107.86}, "sites": [["Ag", "1a", 0, 0, 0], ["Ag", "1a", -0.035, 0.8591, 0.5484], ["Ag", "1a", 0.4496, 0.8612, 0.0236], ["Ag", "1a", 0.5051, 0.93, 0.2659], ["Mg", "1a", 0.5237, 0.0215, 0.5525], ["Mo", "1a", 0.3335, 0.4331, 0.0196], ["Mo", "1a", 0.6649, 0.4451, 0.5454], ["Te", "1a", 0.0693, 0.2704, 0.6857], ["Te", "1a", 0.1833, 0.1419, 0.375], ["Te", "1a", 0.3279, 0.6238, 0.3762], ["Te", "1a", 0.4877, 0.1258, 0.8365], ["Te", "1a", 0.4985, 0.7548, 0.7224], ["Te", "1a", 0.7065, 0.2663, 0.1892], ["Te", "1a", 0.8446, 0.721, 0.1839], ["Te", "1a", 0.9117, 0.6001, 0.8726], ["O", "1a", 0.0077, 0.7324, 0.0289], ["O", "1a", 0.1043, 0.4001, 0.1154], ["O", "1a", 0.1375, 0.4812, 0.9012], ["O", "1a", 0.2117, 0.95, 0.3892], ["O", "1a", 0.2518, 0.2126, 0.9231], ["O", "1a", 0.3031, 0.9263, 0.8502], ["O", "1a", 0.3352, 0.1092, 0.6841], ["O", "1a", 0.3385, 0.4143, 0.6412], ["O", "1a", 0.3733, 0.1508, 0.2328], ["O", "1a", 0.3628, 0.7743, 0.5134], ["O", "1a", 0.4097, 0.4635, 0.4229], ["O", "1a", 0.4903, 0.2173, 0.4783], ["O", "1a", 0.5181, 0.6589, 0.0984], ["O", "1a", 0.5988, 0.4158, 0.1406], ["O", "1a", 0.63, 0.4583, 0.9118], ["O", "1a", 0.6702, 0.1245, 0.0497], ["O", "1a", 0.6612, 0.729, 0.3414], ["O", "1a", 0.6749, 0.7676, 0.8651], ["O", "1a", 0.6751, 0.9529, 0.6976], ["O", "1a", 0.7335, 0.664, 0.6364], ["O", "1a", 0.8395, 0.3941, 0.6731], ["O", "1a", 0.8726, 0.9313, 0.2], ["O", "1a", 0.9051, 0.4787, 0.4569], ["O", "1a", 0.9245, 0.1282, 0.5377]], "relaxed_in": "r²SCAN+U (U = 2.7 eV on Mo)", "starting_structure": "a calculated one from the Materials Project"}, "values": {"electron_mass_mₑ": 7.1, "electron_masses_by_direction_mₑ": {"along a": 2.7, "at 20° from [11−1]": 27, "at 11° from [111]": 46}, "electron_density_of_states_mass_mₑ": 5.0, "effective_density_of_conduction_states_at_300_K_per_cm3": 2.8e+20, "conduction_bottom_at": "zone-boundary point k = (0, 0.5, 0)", "distance_to_the_next_conduction_band_of_its_spin_eV": 0.03, "distance_to_the_conduction_bottom_of_the_other_spin_eV": 0.16, "hole_mass_mₑ": 19, "hole_masses_by_direction_mₑ": {"at 20° from [1−10]": 11, "at 12° from [110]": 21, "at 5° from c": "over 50"}, "hole_density_of_states_mass_mₑ": 7.4, "effective_density_of_valence_states_at_300_K_per_cm3": 5.1e+20, "valence_top_at": "near k = (0.01, −0.38, 0.19)", "distance_to_the_next_valence_band_of_its_spin_eV": 0.32, "distance_to_the_valence_top_of_the_other_spin_eV": 0.07}, "ground_state": {"method": "r²SCAN+U", "program": "dft", "energy_above_hull_meV_per_atom": 60, "magnetic_order": "ferrimagnetic", "kind_of_order_is_decided_in_this_method": false}, "notes_on_the_results": {"notes": ["The valence band comes within 0.02 eV of its top at the zone-boundary point k = (0, 0.5, 0) too.", "Holes, whose edge lies at a point near k = (0.01, −0.38, 0.19): 10.8 mₑ at 20° from [1−10], 21.3 at 12° from [110] and 52 at 5° from c, with a harmonic mean of 18.9. Their band comes within 0.02 eV of that edge at the zone-boundary point k = (0, 0.5, 0), where the gap counts as direct. Their density-of-states mass, that of one band with both spins which would hold as many carriers as all their valleys do, is 7.41 mₑ. At the edge's own wavevector, the next band of its spin lies 0.48 eV lower. Among the states within 0.1 eV of the edge, that vertical distance falls to about 0.32 eV. The other spin's edge lies about 0.07 eV lower.", "HSE06 puts the conduction bottom at zone-boundary point k = (0.5, 0, 0), so the electrons' masses may differ from these.", "HSE06 puts the valence top at zone-boundary point k = (0.5, −0.5, 0), so the holes' masses may differ from these.", "The remaining notes are on the crystal's structure and ground state.", "The crystal's relaxation moved far from the starting structure.", "Started from a learned potential's guess instead, DFT relaxes the crystal into another form, with space group P1 and 14.73 Å³ per atom, which is 9 meV per atom lower, and which the energy above the hull doesn't count.", "Its opposed Mo moments are equal, as in an antiferromagnet, and it counts as ferrimagnetic only because no symmetry relates their sites."], "on_the_method": {"known_error": "We have no test on magnets or on bands as narrow as its electrons' and holes', whose masses depend strongly on the functional and the U, and whose real carriers often hop as small polarons."}}, "run_times": {"this_property": ["r²SCAN+U single point with band energies, 7 runs (39 atoms, 80 k-points, spin-polarised): from 3.1 min (bands at 1 k-point) to 20 min (bands at 297 k-points) on 16 vCPUs, summing to 65 min.", "BoltzTraP2, band interpolation and Boltzmann transport (39 atoms, 9 bands, 330 irreducible k-points): 4 s on 4 vCPUs (AMD EPYC).", "Together these used 17 vCPU-hours."]}}